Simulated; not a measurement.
{"formula": "KScIn2Br6", "space_group": "R-3", "property": "band gap", "method": {"name": "HSE06, without phonons or spin–orbit coupling, but for the values that name the coupling", "program": "dft", "known_error": "In our tests on 31 oxides and halides of Zn, Cd, Ga, In, Ge, Sn or Sb, HSE06's gap was nearly always narrower than the measured one, by 0.55 eV on average."}, "notes": ["Coordinates of k are in the reciprocal axes of the conventional cell."], "values": {"band_gap_eV": 3.58, "gap_type": "direct", "valence_top_at": "zone-boundary point k = (0, 0, 1.5)", "conduction_bottom_at": "zone-boundary point k = (0, 0, 1.5)", "least_direct_gap_eV": 3.58, "band_gap_with_spin_orbit_eV": 3.57}, "structure": {"cell": {"a": 8.308, "c": 17.105}, "sites": [["K", "3a", 0, 0, 0], ["Sc", "3b", 0, 0, 0.5], ["In", "6c", 0, 0, 0.2689], ["Br", "18f", 0.0406, 0.2756, 0.5904]], "relaxed_in": "r²SCAN+rVV10", "starting_structure": "a calculated one from the Alexandria database"}, "ground_state": {"method": "r²SCAN+rVV10", "program": "dft", "energy_above_hull_meV_per_atom": 30, "band_gap_eV": 2.82, "magnetic_order": "none"}, "notes_on_the_results": {"notes": ["The gap with spin–orbit coupling is HSE06's, less the 0.01 eV that the coupling takes from the gap in r²SCAN on this structure.", "The remaining notes are on the crystal's structure and ground state.", "The crystal's relaxation began in space group R3 with 10 atoms in the primitive cell, and ended within 0.03 Å of the higher symmetry of space group R-3."]}, "run_times": {"this_property": ["HSE06 single point with band energies (10 atoms, 3×3×3 k-mesh, bands at 3 k-points): 21 s on 16 vCPUs (Intel Xeon).", "r²SCAN single point, 2 runs (10 atoms): 7 s (3×3×3 k-mesh) and 17 s (5×5×5 k-mesh) on 4 vCPUs (Intel Xeon).", "r²SCAN single point with band energies, 2 runs (10 atoms, 3×3×3 k-mesh): 13 s (bands at 15 k-points) and 22 s (bands at 47 k-points) on 4 vCPUs (Intel Xeon).", "r²SCAN+SOC single point with band energies (10 atoms, 3×3×3 k-mesh, with a search for the band edges over many further k-points): 7 s on 16 vCPUs (Intel Xeon).", "Together these used 11 vCPU-minutes.", "Of these, the runs added for a study of the band edges with spin–orbit coupling (methods run: r²SCAN, r²SCAN+SOC) used 5.8 vCPU-minutes.", "A calculation may also rest on runs that weren't added for it."]}}